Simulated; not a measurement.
{"formula": "BaMg2O3", "space_group": "Immm", "property": "shifts of the vibrations at Γ with pressure", "method": {"name": "harmonic modes at Γ, from force constants by perturbation theory in r²SCAN, in cells with 2% less and more volume, with the shape and atoms relaxed", "program": "The DFT code, with our own scripts for the modes and their slopes", "known_error": "In our tests on 14 insulators without moments, half of 62 measured slopes, all under 10 cm⁻¹ per GPa, were met within 0.4, and nine in ten within 1.1."}, "notes": ["A Grüneisen parameter is −d ln ν/d ln V, and a slope is that times the frequency over the bulk modulus, both at zero pressure and 0 K.", "In our tests, two codes' Grüneisen parameters differed by up to 0.15 for lines above 170 cm⁻¹, and mostly by up to 0.4 for those from 90 to 150, and none under 90 was compared. For a line near 90 cm⁻¹ that pressure softens fast, they were −5.9 and −4.4.", "Polar modes are taken at their transverse frequencies.", "The remaining notes are on the crystal's structure and ground state.", "The gap in r²SCAN is typically 20 to 30% too narrow, by our tests."], "values": {"highest_mode_slope_cm-1_per_GPa": 5.7, "highest_mode_gruneisen_parameter": 1.27, "least_gruneisen_parameter_of_modes_from_50_cm-1": 0.61, "modes": [{"frequency_cm-1": 110, "symmetry": "B3u", "allowed_in": "infrared", "gruneisen_parameter": 3.2, "slope_cm-1_per_GPa": 3.1, "kinetic_energy_and_motion": "Ba 41%, Mg 30%, O 29%"}, {"frequency_cm-1": 141, "symmetry": "B2u", "allowed_in": "infrared", "gruneisen_parameter": 2.0, "slope_cm-1_per_GPa": 2.4, "kinetic_energy_and_motion": "Ba 41%, O 33%, Mg 26%"}, {"frequency_cm-1": 146, "symmetry": "B1u", "allowed_in": "infrared", "gruneisen_parameter": 2.9, "slope_cm-1_per_GPa": 3.6, "kinetic_energy_and_motion": "O 44%, Ba 40%, Mg 17%"}, {"frequency_cm-1": 213, "symmetry": "B3u", "allowed_in": "infrared", "gruneisen_parameter": 0.8, "slope_cm-1_per_GPa": 1.5, "kinetic_energy_and_motion": "O 95%"}, {"frequency_cm-1": 300, "symmetry": "B2u", "allowed_in": "infrared", "gruneisen_parameter": 1.05, "slope_cm-1_per_GPa": 2.7, "kinetic_energy_and_motion": "O 84%, Mg 16%"}, {"frequency_cm-1": 320, "symmetry": "Ag", "allowed_in": "Raman", "gruneisen_parameter": 1.58, "slope_cm-1_per_GPa": 4.3, "kinetic_energy_and_motion": "O 100%"}, {"frequency_cm-1": 333, "symmetry": "B2g", "allowed_in": "Raman", "gruneisen_parameter": 0.61, "slope_cm-1_per_GPa": 1.8, "kinetic_energy_and_motion": "Mg 88%"}, {"frequency_cm-1": 346, "symmetry": "B3g", "allowed_in": "Raman", "gruneisen_parameter": 1.17, "slope_cm-1_per_GPa": 3.5, "kinetic_energy_and_motion": "Mg 99%"}, {"frequency_cm-1": 379, "symmetry": "B2u", "allowed_in": "infrared", "gruneisen_parameter": 2.26, "slope_cm-1_per_GPa": 7.4, "kinetic_energy_and_motion": "O 62%, Mg 37%; stretches Mg–O"}, {"frequency_cm-1": 404, "symmetry": "Ag", "allowed_in": "Raman", "gruneisen_parameter": 1.3, "slope_cm-1_per_GPa": 4.5, "kinetic_energy_and_motion": "Mg 100%"}, {"frequency_cm-1": 442, "symmetry": "B1u", "allowed_in": "infrared", "gruneisen_parameter": 0.9, "slope_cm-1_per_GPa": 3.4, "kinetic_energy_and_motion": "Mg 51%, O 47%"}, {"frequency_cm-1": 447, "symmetry": "B3u", "allowed_in": "infrared", "gruneisen_parameter": 1.87, "slope_cm-1_per_GPa": 7.2, "kinetic_energy_and_motion": "O 55%, Mg 45%; stretches Mg–O"}, {"frequency_cm-1": 508, "symmetry": "B2g", "allowed_in": "Raman", "gruneisen_parameter": 1.66, "slope_cm-1_per_GPa": 7.2, "kinetic_energy_and_motion": "O 88%; stretches Mg–O"}, {"frequency_cm-1": 519, "symmetry": "B1u", "allowed_in": "infrared", "gruneisen_parameter": 2.1, "slope_cm-1_per_GPa": 9.4, "kinetic_energy_and_motion": "O 89%; stretches Mg–O"}, {"frequency_cm-1": 526, "symmetry": "B3g", "allowed_in": "Raman", "gruneisen_parameter": 1.27, "slope_cm-1_per_GPa": 5.7, "kinetic_energy_and_motion": "O 99%; stretches Mg–O"}], "bulk_modulus_GPa": 116, "percent_change_of_axes_for_1_percent_of_volume": {"a": 0.34, "b": 0.27, "c": 0.38}}, "structure": {"cell": {"a": 3.593, "b": 4.175, "c": 10.579}, "sites": [["Ba", "2a", 0, 0, 0], ["Mg", "4i", 0, 0, 0.3089], ["O", "2c", 0.5, 0.5, 0], ["O", "4j", 0.5, 0, 0.2163]], "relaxed_in": "r²SCAN", "starting_structure": "a calculated one from the Open Quantum Materials Database"}, "ground_state": {"method": "r²SCAN", "program": "dft", "energy_above_hull_meV_per_atom": 46, "magnetic_order": "none"}, "notes_on_the_results": {"notes": ["A separate calculation of its harmonic spectrum, by frozen waves, found no imaginary mode at its own wavevectors."]}, "run_times": {"this_property": ["r²SCAN relaxation in a fixed cell, 6 runs (6 atoms, 480 k-points): from 7 s (1 step) to 11 s (4 steps) on 4 vCPUs (AMD EPYC), summing to 57 s.", "r²SCAN DFPT Γ-point phonons with their ground state, 3 runs (6 atoms, 128 k-points): 12 to 13 s each on 4 vCPUs (AMD EPYC), summing to 37 s.", "Together these used 6.3 vCPU-minutes."]}}